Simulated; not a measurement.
{"material": "amorphous Si₈₀Al₂₀ oxide", "family": "silicate glasses and oxynitrides", "design": {"base": "Si", "second": "Al", "second_percent": 20, "third": null, "third_percent": 0, "fourth": null, "fourth_percent": 0, "nitrogen": 0}, "nominal_atomic_percent": {"Al": 6.9, "O": 65.52, "Si": 27.59}, "method": "One cell of this glass, which learned potentials quenched from the melt and DFT then relaxed. One cell's values scatter about the glass's. Springs kept the hot anions from pairing. So fast a quench leaves more disorder than a real glass has, and the composition may really crystallise or unmix. VASP then calculated the cells in r²SCAN+rVV10 at one k-point, without spin. A cell counts as relaxed if no force is over 0.15 eV/Å. A learned potential proposes how the ions follow a strain or a field, and directions in which it slides are pinned. That can leave one cell's modulus a fifth too high. The moduli are Voigt's averages, an upper bound. Neighbours are counted within 1.32 times the cation's usual distance to its three nearest anions, and their means are over the cations. The mean bond length averages each kind of bond's median. The formation energy is from the elements' crystals and molecules, whose runs had their own cutoff and k-meshes, with no correction. The electrons' responses are plain r²SCAN's. The spectrum is of independent electrons on a finer mesh, with the empty bands raised by HSE06's shift. Tauc's line is fitted where α is 30,000 to 200,000 per cm, and no gap is given where it ends well below the cells' lowest transitions. The index is at 633 nm, from ε∞ in a finite field, with that spectrum's dispersion.", "check_against_measurements": {"summary": "Against measurements on dense films and bulk glasses of oxides and oxynitrides, this method's mean error, and its root-mean-square error in a change, were: density 1% low and 5% (45 cases); Young's modulus 18% low and 21% (29 cases); index 1% high and 3% (34 cases); dielectric constant κ 3% low and 37% (76 cases); Tauc gap 13% low and 23% (31 cases, and 1 with no value). Over amorphous materials of all sorts, they were 1% high and 2% for 50 bond lengths, and 1% high and 13% for 53 coordination numbers. No formation energy or thermal conductivity was compared.", "properties": {"density": {"bar": "met", "least_change_taken_as_resolved": "12%"}, "Young's modulus": {"bar": "missed, with an error in a change of 21% (23% among films), against a bar of 11% and 64% for predicting no change", "least_change_taken_as_resolved": "26%"}, "refractive index": {"bar": "missed, with an error in a change of 4.1% among films, against a bar of 3.5% and 19% for predicting no change", "least_change_taken_as_resolved": "7%"}, "dielectric constant κ": {"bar": "missed, with an error in a change of 37% (45% among films), against a bar of 15% and 90% for predicting no change", "least_change_taken_as_resolved": "57%"}, "Tauc gap": {"bar": "missed, with an error in a change of 23%, against a bar of 9% and 39% for predicting no change", "least_change_taken_as_resolved": "26%"}, "mean bond length": {"bar": "missed, with an error in a change of 2.7% among films, against a bar of 2% and 22% for predicting no change", "least_change_taken_as_resolved": "4%"}, "mean coordination number": {"bar": "missed, with an error in a change of 13% (15% among films), against a bar of 10% and 69% for predicting no change", "least_change_taken_as_resolved": "17%"}}}, "atoms_in_the_cell": {"Al": 6, "O": 65, "Si": 28}, "density_g_per_cm3": 2.371, "youngs_modulus_gpa": 78.581, "mean_coordination": 4.088, "mean_bond_length_angstrom": 1.652, "formation_energy_ev_per_atom": -3.02, "bulk_modulus_gpa": 47.524, "shear_modulus_gpa": 32.089, "failures": [], "structure_from_the_learned_potential": {"cubic_cell_side_angstrom": 11.181, "positions_angstrom": {"Al": [[1.288, 3.803, 8.933], [0.958, 9.57, 9.408], [0.451, 1.131, 8.75], [1.105, 5.206, 11.094], [7.688, 1.325, 6.461], [7.604, 9.737, 6.816]], "O": [[1.273, 6.799, 0.512], [0.193, 3.918, 0.548], [9.287, 6.606, 4.181], [2.333, 3.451, 3.681], [10.818, 2.709, 8.952], [8.887, 7.558, 1.714], [6.532, 9.102, 5.646], [2.715, 0.502, 11.166], [4.056, 2.673, 10.722], [3.37, 7.992, 1.627], [11.003, 10.778, 4.837], [4.41, 10.322, 7.189], [9.796, 6.599, 7.677], [1.722, 9.31, 11.114], [5.55, 4.14, 0.801], [4.253, 4.609, 6.153], [2.587, 8.661, 6.545], [4.684, 5.405, 10.19], [11.142, 2.657, 2.849], [9.176, 9.209, 3.779], [8.93, 4.521, 8.949], [0.279, 7.727, 5.837], [8.892, 0.225, 0.377], [2.136, 8.269, 3.978], [5.74, 10.005, 9.546], [9.441, 9.002, 6.407], [7.04, 3.391, 2.886], [5.044, 6.988, 5.136], [11.181, 0.553, 7.218], [1.963, 1.985, 9.155], [0.738, 2.113, 5.245], [3.487, 6.293, 7.983], [1.891, 4.209, 7.373], [2.124, 10.437, 8.482], [2.606, 10.298, 2.309], [3.325, 7.657, 10.154], [8.319, 2.153, 9.937], [9.794, 4.874, 2.379], [2.402, 4.451, 10.195], [7.435, 8.385, 10.859], [4.655, 9.11, 3.681], [0.093, 8.521, 8.409], [6.719, 1.73, 0.915], [4.558, 2.565, 2.539], [2.215, 0.015, 5.927], [6.918, 2.225, 5.248], [8.466, 11.039, 5.726], [6.713, 0.173, 7.489], [9.166, 2.647, 1.168], [7.761, 8.911, 8.321], [2.329, 6.193, 5.653], [5.681, 7.454, 9.013], [0.314, 11.079, 1.186], [9.405, 6.703, 10.379], [0.119, 4.679, 4.519], [4.383, 5.046, 3.532], [6.96, 7.772, 3.454], [8.871, 3.958, 4.686], [0.219, 5.306, 9.439], [11.081, 11.012, 9.874], [10.037, 9.109, 0.002], [4.435, 0.97, 8.981], [6.555, 4.873, 5.017], [8.708, 2.306, 7.41], [3.095, 4.496, 1.334]], "Si": [[10.514, 7.936, 7.13], [9.607, 10.038, 5.087], [9.88, 5.814, 9.108], [0.803, 3.245, 4.103], [1.88, 10.701, 0.937], [4.051, 4.246, 11.143], [7.312, 3.559, 4.467], [10.379, 3.523, 1.704], [8.912, 7.915, 0.146], [3.585, 3.873, 2.769], [2.822, 10.168, 7.033], [3.226, 8.912, 2.967], [9.16, 2.934, 8.786], [5.812, 8.267, 4.509], [5.331, 10.994, 8.333], [5.042, 5.379, 4.963], [6.665, 8.657, 9.451], [1.858, 7.704, 5.475], [8.564, 7.763, 3.283], [2.469, 7.81, 0.312], [3.301, 1.499, 10.0], [10.291, 10.692, 0.146], [8.212, 1.717, 0.306], [4.308, 6.663, 9.303], [0.703, 0.61, 5.788], [9.801, 5.074, 3.988], [5.97, 2.939, 1.765], [2.949, 5.274, 6.845]]}}, "structure_relaxed_by_dft": {"cubic_cell_side_angstrom": 11.166, "positions_angstrom": {"Al": [[1.286, 3.789, 8.92], [0.955, 9.556, 9.402], [0.454, 1.121, 8.737], [1.11, 5.194, 11.078], [7.672, 1.319, 6.443], [7.611, 9.73, 6.813]], "O": [[1.273, 6.789, 0.506], [0.204, 3.9, 0.543], [9.271, 6.595, 4.188], [2.326, 3.456, 3.674], [10.803, 2.696, 8.936], [8.885, 7.537, 1.718], [6.535, 9.098, 5.647], [2.706, 0.502, 11.159], [4.048, 2.673, 10.719], [3.372, 7.993, 1.619], [11.001, 10.755, 4.822], [4.415, 10.294, 7.195], [9.782, 6.583, 7.661], [1.711, 9.304, 11.107], [5.542, 4.15, 0.796], [4.25, 4.598, 6.14], [2.587, 8.641, 6.536], [4.675, 5.416, 10.175], [11.123, 2.648, 2.851], [9.159, 9.196, 3.769], [8.915, 4.51, 8.938], [0.274, 7.728, 5.825], [8.871, 0.22, 0.383], [2.129, 8.252, 3.964], [5.747, 9.997, 9.55], [9.425, 8.998, 6.398], [7.027, 3.39, 2.88], [5.039, 6.986, 5.15], [0.0, 0.532, 7.211], [1.959, 1.982, 9.148], [0.744, 2.103, 5.243], [3.473, 6.281, 7.965], [1.888, 4.185, 7.355], [2.123, 10.423, 8.48], [2.602, 10.295, 2.32], [3.309, 7.664, 10.123], [8.309, 2.139, 9.917], [9.795, 4.87, 2.378], [2.408, 4.448, 10.172], [7.419, 8.357, 10.854], [4.65, 9.102, 3.687], [0.086, 8.512, 8.403], [6.7, 1.73, 0.909], [4.543, 2.576, 2.528], [2.224, 0.011, 5.923], [6.891, 2.224, 5.24], [8.463, 11.035, 5.711], [6.713, 0.176, 7.484], [9.147, 2.65, 1.16], [7.767, 8.907, 8.318], [2.319, 6.176, 5.635], [5.669, 7.457, 8.978], [0.302, 11.064, 1.197], [9.403, 6.688, 10.368], [0.121, 4.671, 4.531], [4.378, 5.057, 3.527], [6.945, 7.754, 3.455], [8.865, 3.939, 4.673], [0.225, 5.289, 9.422], [11.071, 11.001, 9.869], [10.019, 9.092, 11.162], [4.432, 0.965, 8.978], [6.556, 4.875, 5.009], [8.694, 2.305, 7.385], [3.084, 4.514, 1.328]], "Si": [[10.493, 7.928, 7.12], [9.596, 10.028, 5.07], [9.869, 5.802, 9.095], [0.801, 3.238, 4.107], [1.871, 10.692, 0.948], [4.037, 4.252, 11.119], [7.303, 3.554, 4.46], [10.368, 3.513, 1.7], [8.9, 7.893, 0.152], [3.574, 3.887, 2.764], [2.826, 10.146, 7.03], [3.226, 8.906, 2.965], [9.147, 2.923, 8.766], [5.808, 8.264, 4.515], [5.335, 10.979, 8.331], [5.041, 5.381, 4.961], [6.664, 8.643, 9.442], [1.853, 7.691, 5.463], [8.549, 7.747, 3.281], [2.465, 7.806, 0.307], [3.298, 1.497, 9.994], [10.271, 10.674, 0.148], [8.196, 1.712, 0.302], [4.298, 6.667, 9.277], [0.711, 0.599, 5.782], [9.793, 5.068, 3.988], [5.959, 2.942, 1.755], [2.938, 5.258, 6.827]]}}, "run_times": ["melt and quench on the learned potential PET-MAD-S 1.6 (with VASP's single points, to correct its pressure), 5 runs (96 to 104 atoms): 5,149 to 7,166 s each on 4 vCPUs (AMD EPYC).", "r²SCAN+rVV10 relaxation in VASP, 6 runs (96 to 104 atoms): 225 to 411 s each on 16 vCPUs (AMD EPYC, Intel Xeon).", "r²SCAN response to a field in VASP, 4 runs (96 to 104 atoms): 1,083 to 2,216 s each on 16 vCPUs (AMD EPYC).", "r²SCAN response to a field in VASP (again, by damped steps, as the Born charges had missed their sum rule), 2 runs (96 to 104 atoms): 1,310 to 2,648 s each on 16 vCPUs (AMD EPYC).", "r²SCAN+rVV10 force constants in VASP, 4 runs (96 to 104 atoms): 459 to 755 s each on 16 vCPUs (AMD EPYC).", "r²SCAN+rVV10 elastic constants in VASP, 6 runs (96 to 104 atoms): 609 to 1,223 s each on 16 vCPUs (AMD EPYC, Intel Xeon).", "HSE06 levels in VASP, 4 runs (96 to 104 atoms): 126 to 217 s each on 16 vCPUs (AMD EPYC).", "r²SCAN optical spectrum in VASP, 4 runs (96 to 104 atoms): 370 to 792 s each on 16 vCPUs (AMD EPYC, Intel Xeon).", "melt and quench on the learned potential PET-MAD-S 1.6 (104 atoms): 3,720 s on 4 vCPUs (Intel Xeon)."]}